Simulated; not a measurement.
{"series": "Mn adatoms on metals' close-packed faces", "what_changes": "the substrate's metal", "about": "These values are gathered from the members' own records, and the series may have further members that aren't given here. A pair of members is compared in the methods that have both. The methods disagree on it if two put it in opposite orders, each by more than any stated margin, and it's otherwise too close to tell if one is within that margin. Signs are counted likewise. A percentage is null where the mean size is within the margin. Agreement between methods doesn't show that they're right.", "quantities": [{"quantity": "barrier for hopping, in the easiest direction, in eV", "methods_and_checks": ["Plane-wave PAW in the DFT code. Sites and paths were searched on a learned potential that was corrected to each member's first method, and were converged in every semilocal one, while any hybrid's values are single points. A barrier for hopping is the highest saddle on the lowest route that was found from the adatom's lowest site to a copy of it, less that site's energy. On flat faces, mostly of metals, r²SCAN+rVV10's barriers have a median error of 26% against 87 measurements, which misses our mark of 20%."], "members": [{"member": "Mg(0001)", "r²SCAN+rVV10": 0.015, "PBEsol": 0.025, "RPBE": 0.011}, {"member": "Al(111)", "r²SCAN+rVV10": 0.037, "PBEsol": 0.043, "RPBE": 0.034}, {"member": "Ti(0001)", "note": "Its own record lists a doubt.", "PBEsol": 0.136, "r²SCAN+rVV10": 0.076, "RPBE": 0.021}, {"member": "Ni(111)", "RPBE": 0.059, "r²SCAN+rVV10": 0.075}, {"member": "Cu(111)", "r²SCAN+rVV10": 0.029, "PBEsol": 0.03, "RPBE": 0.027}, {"member": "Zn(0001)", "note": "Its own record lists a doubt.", "r²SCAN+rVV10": 0.014, "PBEsol": 0.068, "RPBE": 0.112}, {"member": "Ru(0001)", "r²SCAN+rVV10": 0.154, "PBEsol": 0.206, "RPBE": 0.157}, {"member": "Rh(111)", "note": "Its own record lists a doubt.", "PBEsol": 0.14, "r²SCAN+rVV10": 0.113, "RPBE": 0.113}, {"member": "Pd(111)", "note": "Its own record lists a doubt.", "PBEsol": 0.102, "r²SCAN+rVV10": 0.117, "RPBE": 0.106}, {"member": "Ag(111)", "r²SCAN+rVV10": 0.048, "PBEsol": 0.055, "RPBE": 0.041}, {"member": "Hf(0001)", "note": "Its own record lists a doubt, and the adatom is only metastable on the surface. A rearranged structure has an adsorption energy of -3.98 eV in PBEsol.", "PBEsol": 0.05, "r²SCAN+rVV10": 0.122, "RPBE": 0.079}, {"member": "Re(0001)", "r²SCAN+rVV10": 0.111, "PBEsol": 0.093, "RPBE": 0.092}, {"member": "Os(0001)", "r²SCAN+rVV10": 0.201, "PBEsol": 0.26, "RPBE": 0.206}, {"member": "Ir(111)", "r²SCAN+rVV10": 0.18, "PBEsol": 0.213, "RPBE": 0.177}, {"member": "Pt(111)", "note": "Its own record lists a doubt.", "r²SCAN+rVV10": 0.156, "PBEsol": 0.157, "RPBE": 0.14}, {"member": "Au(111)", "r²SCAN+rVV10": 0.068, "PBEsol": 0.079, "RPBE": 0.052}], "agreement": {"margin": 0.02, "RPBE against r²SCAN+rVV10": {"on_each_member's_sign": {"agree": 14, "disagree": 0, "too_close_to_tell": 2}, "on_each_pair's_order": {"agree": 86, "disagree": 6, "too_close_to_tell": 28}, "mean_difference": -0.00556, "mean_absolute_difference_as_percent_of_the_mean_size": 19.9, "mean_absolute_difference_in_changes_between_members_as_percent_of_their_mean_size": 42.0}, "PBEsol against r²SCAN+rVV10": {"on_each_member's_sign": {"agree": 13, "disagree": 0, "too_close_to_tell": 2}, "on_each_pair's_order": {"agree": 74, "disagree": 5, "too_close_to_tell": 26}, "mean_difference": 0.0144, "mean_absolute_difference_as_percent_of_the_mean_size": 29.6, "mean_absolute_difference_in_changes_between_members_as_percent_of_their_mean_size": 55.3}}}, {"quantity": "adsorption energy, in eV", "methods_and_checks": ["Plane-wave PAW in the DFT code. Sites and paths were searched on a learned potential that was corrected to each member's first method, and were converged in every semilocal one, while any hybrid's values are single points. An adsorption energy is from the clean slab and the free atom, and is negative where the atom binds. Against 26 measured adsorption energies of metal atoms, nearly all on metals, r²SCAN+rVV10's median error is 26% (0.53 eV; always guessing the measured median gives 15%), and it binds too strongly in 21. That misses our mark of 10%."], "members": [{"member": "Mg(0001)", "r²SCAN+rVV10": -1.472, "PBEsol": -1.751, "RPBE": -1.245}, {"member": "Al(111)", "r²SCAN+rVV10": -2.138, "PBEsol": -2.514, "RPBE": -1.849}, {"member": "Ti(0001)", "note": "Its own record lists a doubt.", "PBEsol": -3.689, "r²SCAN+rVV10": -3.083, "RPBE": -2.788}, {"member": "Ni(111)", "RPBE": -2.904, "r²SCAN+rVV10": -3.436}, {"member": "Cu(111)", "r²SCAN+rVV10": -2.705, "PBEsol": -2.848, "RPBE": -2.042}, {"member": "Zn(0001)", "note": "Its own record lists a doubt.", "r²SCAN+rVV10": -1.39, "PBEsol": -1.715, "RPBE": -1.141}, {"member": "Ru(0001)", "r²SCAN+rVV10": -3.649, "PBEsol": -3.986, "RPBE": -3.055}, {"member": "Rh(111)", "note": "Its own record lists a doubt.", "PBEsol": -3.982, "r²SCAN+rVV10": -3.719, "RPBE": -3.054}, {"member": "Pd(111)", "note": "Its own record lists a doubt.", "PBEsol": -4.05, "r²SCAN+rVV10": -3.829, "RPBE": -3.131}, {"member": "Ag(111)", "r²SCAN+rVV10": -2.017, "PBEsol": -2.304, "RPBE": -1.407}, {"member": "Hf(0001)", "note": "Its own record lists a doubt, and the adatom is only metastable on the surface. A rearranged structure has an adsorption energy of -3.98 eV in PBEsol.", "PBEsol": -3.424, "r²SCAN+rVV10": -3.236, "RPBE": -2.714}, {"member": "Re(0001)", "r²SCAN+rVV10": -3.494, "PBEsol": -3.754, "RPBE": -2.905}, {"member": "Os(0001)", "r²SCAN+rVV10": -3.895, "PBEsol": -4.232, "RPBE": -3.316}, {"member": "Ir(111)", "r²SCAN+rVV10": -3.951, "PBEsol": -4.198, "RPBE": -3.285}, {"member": "Pt(111)", "note": "Its own record lists a doubt.", "r²SCAN+rVV10": -4.276, "PBEsol": -4.365, "RPBE": -3.53}, {"member": "Au(111)", "r²SCAN+rVV10": -2.815, "PBEsol": -3.041, "RPBE": -2.164}], "agreement": {"margin": 0.02, "all methods": {"on_each_member's_sign": {"agree": 16, "disagree": 0}, "on_each_pair's_order": {"agree": 116, "disagree": 2, "too_close_to_tell": 2}}, "RPBE against r²SCAN+rVV10": {"on_each_member's_sign": {"agree": 16, "disagree": 0}, "on_each_pair's_order": {"agree": 116, "disagree": 2, "too_close_to_tell": 2}, "mean_difference": 0.536, "mean_absolute_difference_as_percent_of_the_mean_size": 17.5, "mean_absolute_difference_in_changes_between_members_as_percent_of_their_mean_size": 18.4}, "PBEsol against r²SCAN+rVV10": {"on_each_member's_sign": {"agree": 15, "disagree": 0}, "on_each_pair's_order": {"agree": 102, "disagree": 2, "too_close_to_tell": 1}, "mean_difference": -0.279, "mean_absolute_difference_as_percent_of_the_mean_size": 9.2, "mean_absolute_difference_in_changes_between_members_as_percent_of_their_mean_size": 11.8}}}, {"quantity": "barrier for exchange with a surface atom, in eV", "methods_and_checks": ["Plane-wave PAW in the DFT code. Sites and paths were searched on a learned potential that was corrected to each member's first method, and were converged in every semilocal one, while any hybrid's values are single points. In an exchange the adatom takes a surface atom's place, and that atom becomes the adatom. On flat faces, mostly of metals, r²SCAN+rVV10's barriers have a median error of 26% against 87 measurements, which misses our mark of 20%."], "members": [{"member": "Ti(0001)", "note": "Its own record lists a doubt.", "PBEsol": 0.602}, {"member": "Zn(0001)", "note": "Its own record lists a doubt.", "PBEsol": 0.538, "RPBE": 0.484}, {"member": "Au(111)", "r²SCAN+rVV10": 0.617, "PBEsol": 0.739, "RPBE": 0.302}], "agreement": {"margin": 0.02, "all methods": {"on_each_member's_sign": {"agree": 2, "disagree": 0}, "on_each_pair's_order": {"agree": 0, "disagree": 1}}, "RPBE against PBEsol": {"on_each_member's_sign": {"agree": 2, "disagree": 0}, "on_each_pair's_order": {"agree": 0, "disagree": 1}, "mean_difference": -0.246, "mean_absolute_difference_as_percent_of_the_mean_size": 38.4, "mean_absolute_difference_in_changes_between_members_as_percent_of_their_mean_size": 190.5}}}]}